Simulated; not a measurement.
{"material": "MgAg3", "structure_type": "space group Pm-3m", "space_group": "Pm-3m (221)", "method": "Plane-wave PAW DFT, on a perfect, fully ordered crystal. r²SCAN, PBEsol and RPBE each relaxed it at 0 K within its space group, and searched its primitive cell for a lower electronic or magnetic state. Each keeps its own lattice. The main method is r²SCAN, whose lattice and moments any further method takes, with no such search. Spin–orbit coupling is left out unless it's named. Each film or square line is a flawless single crystal at 295 K, with the bulk's bands, and with walls that are assumed to scatter every electron diffusely. Grain boundaries, liners, surface states and confinement are left out, so the narrowest widths only show that model's limit. It's solved in the relaxation-time approximation, in which each state takes the transport time of the nearest patch of the Fermi surface in the bulk's full Boltzmann solution for scattering by phonons. A mean is over 192 evenly spread orientations, as for long grains in series.", "lab_check": "This model passed its lab check on elemental metals' films. With diffuse faces the main method differed from 16 measured rises in resistivity of thin single-crystal films, of 6 elemental metals and nearly all from one laboratory, by 39% on average (12 too low), where our limit for passing is 50%, and gave about half of the one magnet's. It differed from 12 less certain values by a factor of 1.5 on average. An earlier study of this model missed a stricter limit on more films. Lines are unchecked. No compound has a firm check.", "conventional_cell_by_method": {"r²SCAN": {"a_A": 4.1192}, "PBEsol": {"a_A": 4.0791}, "RPBE": {"a_A": 4.2201}}, "primitive_cell_in_r²SCAN": {"vectors_A": [[4.1192, 0.0, 0.0], [0.0, 4.1192, 0.0], [0.0, 0.0, 4.1192]], "fractional_sites": [["Mg", 0.0, 0.0, 0.0], ["Ag", 0.0, 0.5, 0.5], ["Ag", 0.5, 0.0, 0.5], ["Ag", 0.5, 0.5, 0.0]]}, "largest_difference_from_a_fuller_solution_on_the_Cartesian_axes_at_5_to_20_nm_percent": {"r²SCAN": 1.0, "PBEsol": 1.0, "RPBE": 1.4, "r²SCAN with spin–orbit coupling": 1.0}, "widths_nm": [2, 3, 4, 5, 7, 10, 15, 20, 30, 50], "mean_resistivity_uohm_cm": {"r²SCAN": {"bulk": 3.01, "film": [19.4, 14.6, 12.0, 10.4, 8.53, 7.0, 5.74, 5.07, 4.38, 3.8], "line": [45.3, 31.3, 24.3, 20.1, 15.2, 11.6, 8.68, 7.22, 5.76, 4.6]}, "PBEsol": {"bulk": 2.96, "film": [19.2, 14.5, 11.9, 10.4, 8.46, 6.94, 5.68, 5.02, 4.32, 3.75], "line": [45.1, 31.2, 24.2, 20.0, 15.1, 11.5, 8.61, 7.16, 5.71, 4.55]}, "RPBE": {"bulk": 3.27, "film": [20.2, 15.3, 12.7, 11.0, 9.0, 7.42, 6.1, 5.41, 4.69, 4.09], "line": [47.0, 32.6, 25.3, 21.0, 15.9, 12.1, 9.13, 7.63, 6.11, 4.91]}, "r²SCAN with spin–orbit coupling": {"bulk": 3.07, "film": [19.5, 14.7, 12.2, 10.6, 8.63, 7.09, 5.81, 5.14, 4.44, 3.87], "line": [45.6, 31.6, 24.5, 20.2, 15.4, 11.7, 8.77, 7.3, 5.84, 4.66]}}, "least_and_most_of_the_orientations_tried_in_r²SCAN_uohm_cm": {"film": {"5 nm": [7.96, 13.0], "10 nm": [5.86, 8.19], "20 nm": [4.59, 5.58]}, "line": {"5 nm": [16.4, 24.6], "10 nm": [10.1, 13.5], "20 nm": [6.68, 8.03]}}, "by_top_face_in_r²SCAN_uohm_cm": {"(001), with the current along [100]": {"film": {"5 nm": 8.19, "10 nm": 5.97, "20 nm": 4.63}, "line": {"5 nm": 19.8, "10 nm": 11.3, "20 nm": 7.03}}, "(001), with the current at right angles to [100]": {"film": {"5 nm": 8.19, "10 nm": 5.97, "20 nm": 4.63}, "line": {"5 nm": 19.8, "10 nm": 11.3, "20 nm": 7.04}}, "(110), with the current along [001]": {"film": {"5 nm": 11.8, "10 nm": 7.62, "20 nm": 5.31}, "line": {"5 nm": 20.0, "10 nm": 11.5, "20 nm": 7.17}}, "(110), with the current at right angles to [001]": {"film": {"5 nm": 13.0, "10 nm": 8.19, "20 nm": 5.58}, "line": {"5 nm": 17.2, "10 nm": 10.4, "20 nm": 6.81}}, "(111), with the current along [10-1]": {"film": {"5 nm": 10.5, "10 nm": 6.94, "20 nm": 5.01}, "line": {"5 nm": 17.2, "10 nm": 10.4, "20 nm": 6.79}}, "(111), with the current at right angles to [10-1]": {"film": {"5 nm": 10.5, "10 nm": 6.94, "20 nm": 5.01}, "line": {"5 nm": 21.6, "10 nm": 12.2, "20 nm": 7.48}}}, "mean_resistivity_of_a_10_nm_line": {"range_across_methods_as_percent_of_their_mean": 5.4, "over_copper's_in_the_same_functional": {"r²SCAN": 1.42, "PBEsol": 1.43, "RPBE": 1.4, "r²SCAN with spin–orbit coupling": 1.44}}, "mean_resistivity_of_a_5_nm_line": {"range_across_methods_as_percent_of_their_mean": 4.8, "over_copper's_in_the_same_functional": {"r²SCAN": 1.39, "PBEsol": 1.39, "RPBE": 1.36, "r²SCAN with spin–orbit coupling": 1.4}}, "run_times": ["r²SCAN relaxation of the crystal, with a search for lower electronic states, in the DFT code (4 atoms): 18 s on 32 vCPUs (AMD EPYC).", "PBEsol relaxation of the crystal, with a search for lower electronic states, in the DFT code (4 atoms): 12 s on 32 vCPUs (AMD EPYC).", "RPBE relaxation of the crystal, with a search for lower electronic states, in the DFT code (4 atoms): 15 s on 32 vCPUs (AMD EPYC).", "r²SCAN phonons and phonon-limited resistivity, in the DFT code (4 atoms): 46 s on one H100.", "PBEsol phonons and phonon-limited resistivity, in the DFT code (4 atoms): 139 s on 32 vCPUs (AMD EPYC).", "RPBE phonons and phonon-limited resistivity, in the DFT code (4 atoms): 28 s on one H100.", "r²SCAN with spin–orbit coupling phonons and phonon-limited resistivity, in the DFT code (4 atoms): 96 s on one H100."]}